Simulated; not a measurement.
{"formula": "Cs2ZnZrS4", "space_group": "Fddd", "property": "effective masses", "method": {"name": "r²SCAN+rVV10 without spin–orbit coupling or phonons, as the bare bands' conductivity masses, averaged over each edge's carriers at 300 K", "program": "The DFT code and BoltzTraP2 26.3.1", "known_error": "In our tests against HSE06 with spin–orbit coupling, r²SCAN's mean masses were 8% off for the electrons of 12 semiconductors and 13% off for the holes of nine, which were mostly too light."}, "notes": ["A carrier's mass is the harmonic mean over directions.", "The distance to the next band is the least at one k-point, among the states within 0.1 eV of the edge.", "The remaining notes are on the crystal's structure and ground state.", "The gap in r²SCAN+rVV10 is typically 20 to 30% too narrow, by our tests."], "structure": {"origin_choice": 2, "cell": {"a": 5.891, "b": 13.97, "c": 24.94}, "sites": [["Cs", "16g", 0.125, 0.125, 0.4478], ["Zn", "8a", 0.125, 0.125, 0.125], ["Zr", "8b", 0.125, 0.125, 0.625], ["S", "32h", 0.1199, 0.2792, 0.3226]], "relaxed_in": "r²SCAN+rVV10", "starting_structure": "a calculated one from the Alexandria database"}, "values": {"electron_mass_mₑ": 1.8, "electron_masses_by_direction_mₑ": {"along a": 0.99, "along c": 2.1, "along b": 4.8}, "electron_density_of_states_mass_mₑ": 2.3, "effective_density_of_conduction_states_at_300_K_per_cm3": 8.7e+19, "conduction_bottom_at": "Γ", "distance_to_the_next_conduction_band_eV": 0.0, "hole_mass_mₑ": 2.4, "hole_masses_by_direction_mₑ": {"along a": 1.2, "along b": 2.4, "along c": 31}, "hole_density_of_states_mass_mₑ": 3.8, "effective_density_of_valence_states_at_300_K_per_cm3": 1.8e+20, "valence_top_at": "Γ", "distance_to_the_next_valence_band_eV": 0.0}, "ground_state": {"method": "r²SCAN+rVV10", "program": "dft", "energy_above_hull_meV_per_atom": 69, "magnetic_order": "none"}, "run_times": {"this_property": ["r²SCAN+rVV10 single point with band energies, 5 runs (16 atoms, 20 k-points): from 10 s (bands at 37 k-points) to 45 s (bands at 320 k-points) on 16 vCPUs, summing to 1.8 min.", "BoltzTraP2, band interpolation and Boltzmann transport (16 atoms, 14 bands, 296 irreducible k-points): 6 s on 4 vCPUs (AMD EPYC).", "Together these used 29 vCPU-minutes."]}}